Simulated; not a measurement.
{"film": "Ir", "face": "Ir(100)", "precursor": "Ir(MeCp)(chd)", "co_reactants": ["O3"], "abbreviations": {"MeCpH": "1-methylcyclopentadiene, C6H8", "MeCp": "methylcyclopentadienyl, C6H7", "chd": "1,3-cyclohexadiene, C6H8", "C6H6": "benzene, C6H6"}, "about": "A calculated cycle of thermal atomic layer deposition (ALD), in growth on one face of the film itself, so it says nothing of nucleation on another material. Its values are calculated, and use a measurement only where they say so. The precursor and the process may never have been tried, and volatility wasn't calculated. * marks an adsorbed species, (g) a gas and (s) a solid. Formulas show which atoms are joined, and no multiple bonds.", "caveat": "In rev-vdW-DF2's tests of this slab with Cl, CO and an adatom, a finer k-mesh than the energies' moved an energy of adsorption by up to 0.009 eV (0.5%), a wider cell (where the site was the same) by 0.02 eV (0.9%), and more held layers by 0.06 eV (3.3%), where the percentages are of those energies' mean size. This face is as it was cut. A real clean Ir(100) takes on a denser, nearly hexagonal top layer, which many adsorbates undo, and which wasn't calculated.", "series": ["Thermal ALD on Ir(100) with O3, in which the metal's precursor changes", "Thermal ALD on Ir(100) from Ir(MeCp)(chd), in which the co-reactant changes", "Thermal ALD from Ir(MeCp)(chd) and O3, in which the film or its face changes"], "conditions": "Ir(MeCp)(chd) at 10 Pa for 2 s, then O3 at 100 Pa for 10 s, each followed by 5 s in vacuum.", "method": {"slab": "The slab was cut from the crystal at rev-vdW-DF2's lattice (a = 3.859 Å), and is 7.7 Å thick, with its lowest 60% of atoms held. In rev-vdW-DF2 its surface energy is 22% above that of the lowest face that was tried, (111).", "dft": "Plane-wave PAW DFT in our DFT code. Each adsorbed fragment and each step was calculated alone on a slab about 11 to 14 Å wide. Learned potentials proposed poses and paths, and rev-vdW-DF2 gave the structures and the adsorbates' harmonic vibrations. r²SCAN+rVV10, optB88-vdW and RPBE are single points on those. optB88-vdW is close kin to rev-vdW-DF2, so their agreement shows little. RPBE has no dispersion, and can leave a molecule unbound on those structures, which acts as a false barrier to its landing, so its kinetics means little for bulky precursors.", "network": "The steps were listed by rule: the loss of each ligand, the scissions of small fragments, chosen transfers of H and of ligands, and the ways to volatile products. A step outside that list may be faster. A metal complex or silane that any of our cycles doses is taken only in the pose in which it lands, even where a step makes it on the face. Some have a form that is lower by 0.2 to about 2 eV, so such a step can be far too slow. A larger ligand breaks down only by the one or two routes that a rough search with the learned potential PET-MAD found easiest, and takes H in one order. That choice matters: for one Ru precursor, adding other cycles' carbon fragments cut the growth 7 to 600 times, and the precursor's own deposition thousands of times.", "rates": "Harmonic transition-state theory, on the adsorbates' own modes less a saddle's lowest, with those under 50 cm⁻¹ raised to that, and ideal gases with their full entropy. There's no tunnelling, and equivalent paths count once. Diffusion and a molecule's landing in its adsorbed state are assumed to have no barrier. An atom joins or leaves a solid, with no barrier, as a bare adatom. On a flat face a lone one usually lies well above the solid, so the last ligand may leave more easily at a real step or island. A metal atom can also do so with one of the face's O, as at a kink, and in a further run with one halogen. Either can give etching, which may or may not be real. Where DFT's layers of a compound film's own elements, or of Al or Zn, gather into islands, atoms also pass straight between those and the solids, which can speed etching as well as growth, though a step's values are a lone adatom's. Other atoms first have to leave theirs.", "simulation": "Our own mean-field rate equations, with 15 sites a nm² and nothing fitted to measurements, ran from the clean face for up to 100 cycles. Residues can go on building up for thousands, so even a growth that isn't marked as still changing may later fall, or stop. By-products never return, one with a metal, Si or B but no C or H leaves no faster than its vapour pressure in that functional allows (where it isn't also a reactant, and the calculated solids and 100 Pa of O2 can make it up; RPBE's is often many powers of ten above the others', and can give false etching), and the face keeps its structure. In a cycle, residues stay on top and block the face, and a solid that their chemical potentials favour is only noted. The precursor was also run by itself, on the steps that all its cycles on this face share, and once more with its metal's carbides, nitrides, oxides and phosphides free to grow and one atomic layer of the film within reach. Any carbon of its own can also become graphite, with no barrier, in a third such run, and in no other. In those three its own O, and its N except on a nitride, are crowded as its other fragments are. No other solid has a surface of its own, so the model can miss the growth of an oxide that ends a real window. The cycles ended sooner only where they repeated exactly, or were very slow to integrate. Any others are marked as still changing if their deposit varied by over 5% plus 0.005 atoms a nm² in the last 30, unless they swing. A swing's mean can depend on the time steps. Bare foreign adatoms that are under 1e-20 a site name no solid, unless the face also holds islands of them, or bare carbon chains.", "crowding": "A fragment's binding weakens as in DFT's layers of it, or of one with the same two or more atoms other than H, and steeply beyond the densest, which a small cell can make too sharp for a large ligand. Any other, and NH3, is raised by the layer's spreading pressure times its van der Waals footprint, and if it's volatile by at most its binding. Any attraction in DFT's layers is left out, unless single atoms gather into islands. A gas with a calculated vapour pressure counts as volatile above 1e-4 Pa, a sharp switch that can itself start or stop the growth. Only this cycle's own layers lend their curves, so another cycle on this face may crowd the same fragment differently. A molecule that may lie on top of the layer takes almost no room, so one that evaporates slowly can pile up past a layer. A metal complex's saddle is raised as its reactants are, and any other by the mean of its two sides. There are no hydrogen bonds between unlike species, so NH3 and H2O are hindered too much. In 5678 of our rev-vdW-DF2 calculations of a fragment or a saddle in a layer of another, made after this rule was chosen, the mean rise was 0.52 eV, and 0.80 eV by this rule, whose mean error was 0.50 eV (77% of the rises' mean size). 40% of those layers were of O, CO, Cl or F, and 75% on pure metals. A full layer can jam, since a step's products need their whole size in it, which can give a false lack of growth. Growth can be very sensitive to those sizes: making one residue 7% smaller cut one cycle's a hundredfold, and giving fragments that differ only in H their own sizes, in place of one, moved some onsets by over 200 K, in several functionals alike. The model also assumes that H crowds only H, that bare metal atoms crowd only each other, that a co-reactant's own O, N, halogen, Si, B, Al or Zn species crowd only each other (but for O beside a halide or oxide precursor), and that all the rest crowd each other. In DFT's layers those groups do crowd each other. The assumption stands in for a real layer's defects and for reactions on top of it, so the groups' amounts can add up to more than a real face holds. One further run has a single group. Where a layer was calculated in two cells, and its lone fragment binds more strongly in the wider one than in the narrower, that gain is left out, as is any smaller repulsion."}, "checks_against_measurements": ["This model missed our pass mark against published processes (70% of each outcome right, and temperatures within 50 K, better than guessing their median and 75% in order). So did an earlier version, whose cases guided its changes. It ran at its own doses, on flat faces, and is fitted to no case, but wasn't built blind to any. Growth counted, self-limited or not, at any temperature that the paper tried, unless one foreign solid stayed favoured. The figures are rev-vdW-DF2's. Its new cases are too few for a pass. Of 6 processes that grew the metal, it grew it in 3, but all of those are just old cases with one more dose. In 6 that grew an oxide or a nitride, it grew no metal, but nothing else either. For 7 precursors, its temperatures of decomposition were a mean 219 K from the published ones (42% of the absolute temperature; +162 K with its sign), or 120 K (23%; +40 K) if their carbon can become graphite, against 85 K for guessing their median. Many of the published ones are only upper bounds, and one is disputed. On the old cases, which are no test of the changes, it grew the metal in 19 of the 24 that did (RPBE in 4, and rev-vdW-DF2 in 2 if every adsorbate crowds every other), and wrongly in 3 of the 11 that didn't. It was off by 78 K (16%; +58 K) in 18 lowest reported temperatures of growth, against 47 K for guessing, and by 267 K (50%; +255 K) in 8 of decomposition, or 126 K (24%; +37 K) with graphite, against 86 K. Temperatures outside 50 to 650 °C count as those ends, and without graphite 9 of the 15 precursors didn't decompose below 650 °C. Most of the processes that grew the metal burn the ligands of Ru, Rh or Ir, and none confirms the model's growth from a chloride, or of a silicide or an aluminide.", "The model also missed our pass mark on published processes for Co, Cu, Ni, Pt, W and four nitrides, with no silicide or aluminide among them. They were listed beforehand, but the model was then changed after runs on closely related cycles, and a few weren't calculated. In rev-vdW-DF2 it grew the metal in 13 of 15 that did (7 if every adsorbate crowds every other, and 4 in RPBE), though two of those were only a Cu precursor's own decomposition. The count stayed at 13 until more of nitrogen's steps were added, which made it 14, but that came after these results had been seen, so the gain is no test. It grew the metal in just 2 of 12 more that had been set aside as poorer tests. It grew a conducting nitride in 2 of 10 that did, and only from 450 °C. Of 28 that gave an oxide, another nitride or nothing, it wrongly grew the conductor in 11 (4 with that crowding), and nothing in 14. With O₂ or O₃ as the only co-reactant, all 12 processes of Co, Cu, Ni and W really gave oxides, but it gave the metal in 7. It was off by a mean 122 K (23% of the absolute temperature; +89 K with its sign) in 11 lowest reported temperatures of growth, most of all on the nitrides, against 79 K for guessing their median. In 11 temperatures of decomposition, many only bounds and none on Cu or Ni, it was off by 264 K (51%; +264 K), or 135 K (26%; +84 K) with graphite, against 66 K. Those figures count as 650 °C the 2 that didn't grow below that, and the 7 that didn't decompose (1 with graphite).", "Against the tabulated enthalpies of 26 whole reactions of 12 precursors (halides, carbonyls and RuO₄), for each molecule of precursor, the mean absolute error was 1.57 eV (47% of the mean size) in rev-vdW-DF2, 1.59 (47%) in r²SCAN+rVV10, 1.94 (57%) in optB88-vdW and 1.76 (52%) in RPBE. Every one was too far uphill in every method, so the methods' spread doesn't show this error. VASP repeated three of them in all but RPBE, and was a further 0.05 to 0.36 eV uphill (2% to 13% of the error). In rev-vdW-DF2, 93 differences between them of over 0.3 eV (5.1 on average) were 15% off, and 95% had the right sign. So rev-vdW-DF2 missed our pass mark (0.5 eV and 15%). For 3 that burn two precursors' ligands, the mean absolute error was 5.53 eV (8.9% of the mean size) in rev-vdW-DF2, 4.46 (7.1%) in r²SCAN+rVV10, 5.67 (9.1%) in optB88-vdW and 4.88 (7.8%) in RPBE. So rev-vdW-DF2 missed our pass mark (the same).", "Against 15 barriers of small molecules on Ru, Rh, Ir and NiAl, derived from measurements (three are those of functionals that match molecular beams, one of them RPBE), the mean absolute error was 0.41 eV (46% of the mean size) in rev-vdW-DF2, 0.50 (55%) in r²SCAN+rVV10, 0.35 (39%) in optB88-vdW and 0.16 (18%) in RPBE. On average rev-vdW-DF2 put the 7 from the gas 0.56 eV (77%) too low, the 5 splittings on the surface 0.29 eV (31%) too low and the 3 recombinations 0.28 eV (22%) too high. In rev-vdW-DF2, 29 differences between them of over 0.2 eV (0.87 on average) were 58% off, and 86% had the right sign. So rev-vdW-DF2 missed our pass mark (0.2 eV and 25%, with differences under 50% off and 85% right in sign). RPBE met it. Trends between faces are barely tested. No measured case had a halogen, a precursor or a large ligand, or was on Mo or a silicide.", "Against 9 binding energies of H, O and small molecules on Ru, Rh and Ir, derived from measurements, the mean absolute error was 0.33 eV (29% of the mean size) in rev-vdW-DF2, 0.49 (43%) in r²SCAN+rVV10, 0.33 (29%) in optB88-vdW and 0.29 (25%) in RPBE. In rev-vdW-DF2, all of them were too strong. RPBE's error is mostly that of NH₃ and two alkanes, which it binds too weakly or not at all. In rev-vdW-DF2, 7 differences between them of over 0.2 eV (0.61 on average) were 25% off, and 100% had the right sign. So rev-vdW-DF2 missed our pass mark (0.2 eV and 25%, with differences under 50% off and 85% right in sign). Trends between faces are barely tested. No measured case had a halogen, a precursor or a large ligand, or was on Mo or a compound."], "this_network": {"fragments": 141, "steps": {"with a saddle": 229, "with no saddle on their lowest proposed path": 1, "with an estimated top": 4, "dropped, since a fragment of theirs falls apart by itself": 2, "left out for want of a value": 2}, "layers": 13, "left_out": ["Ir(MeCp)(chd)* → Ir(MeCp)* + chd*", "C2H5* → CH3* + CH2*"]}, "how_steps_are_given": "Each functional's list is the reaction energy and the barrier (electronic, in eV), and log10 of the rate constant per second at 200, 300 and 400 °C. All are for the bare face, and count from reactants that lie apart, so crowding changes them. A rate is the constant times each reactant's coverage, and a landing's is for one site at its dose's pressure. The bonds and the prefactor are rev-vdW-DF2's, and the prefactor goes with the electronic barrier at 300 °C. The lists of fastest steps rank only scissions, chosen transfers and desorption, and not additions or most other reverse steps, which may be faster.", "cycle": {"simulation": "rev-vdW-DF2's at 300 °C", "outcome": "self-limited growth", "its last cycle's balance for each Ir atom, to two figures, without traces but with side reactions, which an endless supply of gas can make huge": "Ir(MeCp)(chd)(g) + 4.9e+06 O3(g) → Ir(s) + 0.98 C6H6(g) + 5.9 CO2(g) + 0.14 CO(g) + 1.4 H2(g) + 7.4e+06 O2(g) + 3.1 H2O(g)", "route": "One closed route along that cycle's net flows, for one unit of Ir. Others run beside it, so its net reaction needn't be the balance.", "net": {"reaction": "Ir(MeCp)(chd)(g) + 33/2 O3(g) → Ir(s) + C6H6(g) + 6 CO2(g) + 33/2 O2(g) + 9/2 H2O(g)", "electronic energy, and free energy at 200, 300 and 400 °C with each gas at 1 bar, in eV": {"rev-vdW-DF2": [-56.99, -64.03, -65.56, -67.04], "r²SCAN+rVV10": [-64.75, -71.79, -73.32, -74.8], "optB88-vdW": [-57.93, -64.98, -66.5, -67.99], "RPBE": [-59.28, -66.33, -67.85, -69.34]}, "agreement": "The functionals agree on the sign at 300 °C, where they differ by up to 7.76 eV, or 11% of its mean size.", "by_other_methods": {"about": "Enthalpy at 298 K, partly from measurement. The gases and the solid's free atoms are in each method, in Gaussians, with rev-vdW-DF2's vibrations. The atoms condense by their elements' measured enthalpies of sublimation (CRC Handbook, 2000), and a compound forms from its elements in rev-vdW-DF2. It has no spin–orbit coupling, whose lowering of a heavy atom would put deposition further downhill. No rate or simulation uses it. Against the tabulated enthalpies of 12 reductions of gaseous halides and oxides by H₂, the mean absolute error was 0.46 eV (20% of the mean size) in ωB97M-V, 0.55 (23%) in ωB97M(2) and 0.35 (15%) in CCSD(T). So ωB97M-V missed our pass mark (0.5 eV and 15%). On the 26 reactions by which the slabs' methods were checked, the mean absolute error was 0.72 eV (21% of the mean size) in ωB97M-V, 0.85 (25%) in ωB97M(2) and 0.32 (9.4%) in CCSD(T). On the 3 that burn ligands, the mean absolute error was 1.68 eV (2.7% of the mean size) in ωB97M-V, 1.68 (2.7%) in ωB97M(2) and 0.32 (2.1%) in CCSD(T) (on the 1 that gave a value). No scored case had Rh or Ir.", "enthalpy_at_25_°C_eV": {"CCSD(T)": -62.55, "ωB97M-V": -67.65, "ωB97M(2)": -66.29}}}, "doses": [{"dose": "Ir(MeCp)(chd)", "sum": "Ir(MeCp)(chd)(g) + 15/4 O* → Ir(s) + C6H6(g) + 3/2 CCHCC* + 15/4 H2O(g)", "steps": [{"step": "Ir(MeCp)(chd)(g) → Ir(MeCp)(chd)*", "rev-vdW-DF2": [-4.62, 0.0, 3.6, 3.6, 3.6], "r²SCAN+rVV10": [-5.21, 0.0, 3.6, 3.6, 3.6], "optB88-vdW": [-4.53, 0.0, 3.6, 3.6, 3.6], "RPBE": [-1.92, 0.0, 3.6, 3.6, 3.6]}, {"step": "Ir(MeCp)(chd)* → Ir(cyclo[CH2CHCHCHCHCH])(MeCp)* + H*", "note": "Its top is the highest of several saddles.", "rev-vdW-DF2": [-1.23, 0.22, 11.9, 12.0, 12.0], "r²SCAN+rVV10": [-1.51, 0.04, 13.0, 13.1, 13.1], "optB88-vdW": [-1.07, 0.42, 9.8, 10.2, 10.5], "RPBE": [-0.51, 0.82, 5.6, 6.7, 7.5], "bonds_at_the_saddle": "C–H 1.34 Å", "log10_prefactor": 13.9}, {"step": "Ir(cyclo[CH2CHCHCHCHCH])(MeCp)* → Ir(MeCp)* + cyclo[CH2CHCHCHCHCH]*", "rev-vdW-DF2": [-0.87, 0.41, 8.2, 9.0, 9.6], "r²SCAN+rVV10": [-0.87, 0.44, 7.9, 8.7, 9.3], "optB88-vdW": [-1.0, 0.37, 8.6, 9.3, 9.8], "RPBE": [-1.75, 0.37, 8.6, 9.3, 9.8], "bonds_at_the_saddle": "Ir–C 3.31 Å", "log10_prefactor": 12.6}, {"step": "Ir(MeCp)* → Ir(cyclo[C(CH2)CHCHCHCH])* + H*", "rev-vdW-DF2": [-0.53, 0.58, 6.7, 7.5, 8.0], "r²SCAN+rVV10": [-0.66, 0.55, 7.0, 7.7, 8.2], "optB88-vdW": [-0.38, 0.75, 4.9, 6.0, 6.8], "RPBE": [0.29, 1.29, -0.9, 1.2, 2.7], "bonds_at_the_saddle": "C–H 1.41 Å", "log10_prefactor": 12.6}, {"step": "Ir(cyclo[C(CH2)CHCHCHCH])* → Ir* + cyclo[C(CH2)CHCHCHCH]*", "rev-vdW-DF2": [0.02, 1.48, -2.6, 0.2, 2.2], "r²SCAN+rVV10": [0.04, 1.49, -2.7, 0.1, 2.1], "optB88-vdW": [-0.03, 1.45, -2.2, 0.5, 2.4], "RPBE": [0.0, 1.56, -3.5, -0.5, 1.5], "bonds_at_the_saddle": "Ir–C 2.76 Å", "log10_prefactor": 13.2}, {"step": "cyclo[CH2CHCHCHCHCH]* → C6H6* + H*", "rev-vdW-DF2": [-0.67, 0.59, 7.9, 8.9, 9.6], "r²SCAN+rVV10": [-0.79, 0.56, 8.3, 9.2, 9.8], "optB88-vdW": [-0.61, 0.67, 7.1, 8.2, 9.0], "RPBE": [-0.57, 0.66, 7.2, 8.3, 9.0], "bonds_at_the_saddle": "C–H 1.33 Å", "log10_prefactor": 14.1}, {"step": "cyclo[C(CH2)CHCHCHCH]* → cyclo[C(CH)CHCHCHCH]* + H*", "rev-vdW-DF2": [0.1, 0.78, 6.2, 7.4, 8.2], "r²SCAN+rVV10": [0.04, 0.77, 6.3, 7.4, 8.3], "optB88-vdW": [0.23, 0.91, 4.8, 6.2, 7.2], "RPBE": [0.24, 0.91, 4.8, 6.2, 7.2], "bonds_at_the_saddle": "C–H 1.53 Å", "log10_prefactor": 14.2}, {"step": "C6H6* → C6H6(g)", "rev-vdW-DF2": [3.11, 3.11, -15.5, -9.8, -5.8], "r²SCAN+rVV10": [3.58, 3.58, -20.5, -13.9, -9.3], "optB88-vdW": [2.9, 2.9, -13.3, -8.0, -4.3], "RPBE": [1.42, 1.42, 2.5, 5.0, 6.8], "log10_prefactor": 17.5}, {"step": "cyclo[C(CH)CHCHCHCH]* → CHCHCHCHCCH*", "rev-vdW-DF2": [-0.37, 0.8, 5.0, 6.4, 7.4], "r²SCAN+rVV10": [-0.49, 0.8, 5.0, 6.5, 7.5], "optB88-vdW": [-0.37, 0.82, 4.7, 6.2, 7.3], "RPBE": [-0.37, 0.81, 4.9, 6.3, 7.4], "bonds_at_the_saddle": "C–C 1.97 Å", "log10_prefactor": 13.5}, {"step": "CHCHCHCHCCH* → CHCHCCHCCH* + H*", "rev-vdW-DF2": [-0.09, 0.67, 7.7, 8.7, 9.4], "r²SCAN+rVV10": [-0.19, 0.64, 8.1, 9.0, 9.7], "optB88-vdW": [-0.01, 0.78, 6.6, 7.8, 8.7], "RPBE": [-0.01, 0.75, 6.9, 8.0, 8.8], "bonds_at_the_saddle": "C–H 1.39 Å", "log10_prefactor": 14.6}, {"step": "CHCHCCHCCH* → CHCHCCHCC* + H*", "rev-vdW-DF2": [0.18, 0.94, 4.5, 6.1, 7.2], "r²SCAN+rVV10": [0.07, 0.92, 4.7, 6.2, 7.3], "optB88-vdW": [0.25, 1.0, 3.9, 5.5, 6.7], "RPBE": [0.23, 0.98, 4.1, 5.7, 6.9], "bonds_at_the_saddle": "C–H 1.48 Å", "log10_prefactor": 14.3}, {"step": "CHCHCCHCC* → CCHCC* + C2H2*", "rev-vdW-DF2": [0.06, 1.3, -0.1, 2.2, 3.9], "r²SCAN+rVV10": [0.03, 1.33, -0.4, 2.0, 3.6], "optB88-vdW": [0.06, 1.31, -0.2, 2.1, 3.8], "RPBE": [0.02, 1.31, -0.2, 2.1, 3.8], "bonds_at_the_saddle": "C–C 2.07 Å", "log10_prefactor": 13.6}, {"step": "C2H2* → CHC* + H*", "rev-vdW-DF2": [0.21, 0.94, 4.5, 6.1, 7.2], "r²SCAN+rVV10": [0.11, 0.92, 4.7, 6.2, 7.3], "optB88-vdW": [0.27, 1.0, 3.9, 5.6, 6.8], "RPBE": [0.26, 0.98, 4.1, 5.7, 6.9], "bonds_at_the_saddle": "C–H 1.47 Å", "log10_prefactor": 14.3}, {"step": "2 CHC* → CHCCHC*", "times": "1/2", "rev-vdW-DF2": [0.23, 1.59, -4.1, -1.1, 1.0], "r²SCAN+rVV10": [0.32, 1.7, -5.3, -2.1, 0.1], "optB88-vdW": [0.22, 1.63, -4.5, -1.5, 0.7], "RPBE": [0.25, 1.61, -4.2, -1.2, 0.9], "bonds_at_the_saddle": "C–C 1.84 Å", "log10_prefactor": 12.9}, {"step": "CHCCHC* → CCHCC* + H*", "times": "1/2", "rev-vdW-DF2": [0.35, 1.05, 3.3, 5.0, 6.3], "r²SCAN+rVV10": [0.25, 1.02, 3.5, 5.3, 6.5], "optB88-vdW": [0.39, 1.09, 2.9, 4.7, 6.0], "RPBE": [0.42, 1.11, 2.6, 4.5, 5.8], "bonds_at_the_saddle": "C–H 1.51 Å", "log10_prefactor": 14.2}, {"step": "Ir* → Ir(s)", "reaction_energy_eV": {"rev-vdW-DF2": -0.85, "r²SCAN+rVV10": -0.91, "optB88-vdW": -0.74, "RPBE": -0.7}}, {"step": "H* + O* → OH*", "times": "15/2", "rev-vdW-DF2": [-0.02, 0.82, 5.0, 6.5, 7.5], "r²SCAN+rVV10": [-0.02, 0.93, 3.8, 5.5, 6.7], "optB88-vdW": [-0.04, 0.86, 4.6, 6.1, 7.2], "RPBE": [-0.07, 0.84, 4.8, 6.2, 7.3], "bonds_at_the_saddle": "O–H 1.40 Å", "log10_prefactor": 13.6}, {"step": "2 OH* → H2O* + O*", "times": "15/4", "rev-vdW-DF2": [0.47, 0.47, 9.8, 10.8, 11.4], "r²SCAN+rVV10": [0.59, 0.59, 8.5, 9.7, 10.6], "optB88-vdW": [0.47, 0.47, 9.8, 10.8, 11.3], "RPBE": [0.35, 0.35, 10.9, 11.2, 11.5], "bonds_at_the_saddle": "O–H 1.22 Å, H–O 1.22 Å", "log10_prefactor": 14.9}, {"step": "H2O* → H2O(g)", "times": "15/4", "rev-vdW-DF2": [0.56, 0.56, 9.5, 10.3, 10.9], "r²SCAN+rVV10": [0.72, 0.72, 7.8, 9.0, 9.7], "optB88-vdW": [0.56, 0.56, 9.5, 10.3, 10.9], "RPBE": [0.14, 0.14, 13.0, 13.1, 13.1], "log10_prefactor": 15.3}]}, {"dose": "O3", "sum": "3/2 CCHCC* + 33/2 O3(g) → 6 CO2(g) + 33/2 O2(g) + 3/4 H2O(g) + 15/4 O*", "steps": [{"step": "O3(g) → O2* + O*", "times": "33/2", "note": "No minimum was found for O3*, whose pieces stand for it.", "rev-vdW-DF2": [-5.43, 0.0, 5.1, 5.0, 5.0], "r²SCAN+rVV10": [-5.93, 0.0, 5.1, 5.0, 5.0], "optB88-vdW": [-5.52, 0.0, 5.1, 5.0, 5.0], "RPBE": [-4.49, 0.0, 5.1, 5.0, 5.0]}, {"step": "O2* → O2(g)", "times": "33/2", "rev-vdW-DF2": [2.0, 2.0, -4.0, -0.4, 2.1], "r²SCAN+rVV10": [1.94, 1.94, -3.5, 0.0, 2.5], "optB88-vdW": [2.02, 2.02, -4.3, -0.6, 1.9], "RPBE": [1.32, 1.32, 3.2, 5.5, 7.1], "log10_prefactor": 17.1}, {"step": "CCHCC* + O* → CCCHCO*", "times": "3/2", "rev-vdW-DF2": [-0.25, 0.94, 2.8, 4.5, 5.7], "r²SCAN+rVV10": [-0.16, 1.01, 2.0, 3.8, 5.2], "optB88-vdW": [-0.28, 0.94, 2.7, 4.5, 5.7], "RPBE": [-0.51, 0.97, 2.4, 4.2, 5.5], "bonds_at_the_saddle": "C–O 2.01 Å", "log10_prefactor": 12.8}, {"step": "CCCHCO* → CHCC* + CO*", "times": "3/2", "rev-vdW-DF2": [-0.34, 0.83, 5.3, 6.8, 7.8], "r²SCAN+rVV10": [-0.45, 0.85, 5.1, 6.6, 7.7], "optB88-vdW": [-0.39, 0.8, 5.6, 7.0, 8.0], "RPBE": [-0.43, 0.82, 5.4, 6.9, 7.9], "bonds_at_the_saddle": "C–C 2.09 Å", "log10_prefactor": 14.1}, {"step": "CHCC* + O* → CCCHO*", "times": "3/2", "rev-vdW-DF2": [-0.39, 0.49, 7.5, 8.3, 9.0], "r²SCAN+rVV10": [-0.4, 0.56, 6.7, 7.7, 8.4], "optB88-vdW": [-0.33, 0.5, 7.3, 8.2, 8.9], "RPBE": [-0.37, 0.53, 7.0, 8.0, 8.7], "bonds_at_the_saddle": "C–O 2.09 Å", "log10_prefactor": 12.6}, {"step": "CCCHO* + O* → CCCH(O)O*", "times": "3/2", "rev-vdW-DF2": [0.79, 0.95, 2.7, 4.4, 5.7], "r²SCAN+rVV10": [0.78, 1.08, 1.4, 3.4, 4.8], "optB88-vdW": [0.78, 0.93, 3.0, 4.7, 5.9], "RPBE": [0.85, 0.91, 2.9, 4.6, 5.8], "bonds_at_the_saddle": "C–O 1.96 Å", "log10_prefactor": 12.8}, {"step": "CCCH(O)O* → HCOO* + C2*", "times": "3/2", "rev-vdW-DF2": [-0.76, 0.31, 10.7, 11.3, 11.7], "r²SCAN+rVV10": [-0.69, 0.41, 9.7, 10.4, 10.9], "optB88-vdW": [-0.87, 0.32, 10.6, 11.2, 11.6], "RPBE": [-1.1, 0.12, 12.8, 13.0, 13.1], "bonds_at_the_saddle": "C–C 1.90 Å", "log10_prefactor": 14.0}, {"step": "HCOO* → CO2* + H*", "times": "3/2", "rev-vdW-DF2": [0.07, 0.82, 4.9, 6.1, 7.1], "r²SCAN+rVV10": [-0.09, 0.73, 5.8, 7.0, 7.8], "optB88-vdW": [0.2, 0.94, 3.6, 5.1, 6.2], "RPBE": [0.33, 1.07, 2.3, 4.0, 5.2], "bonds_at_the_saddle": "C–H 1.28 Å", "log10_prefactor": 13.4}, {"step": "CO2* → CO2(g)", "times": "6", "rev-vdW-DF2": [0.3, 0.3, 13.0, 13.1, 13.1], "r²SCAN+rVV10": [0.59, 0.59, 10.5, 11.6, 12.3], "optB88-vdW": [0.24, 0.24, 13.0, 13.1, 13.1], "RPBE": [-0.64, 0.0, 13.0, 13.1, 13.1], "log10_prefactor": 15.7}, {"step": "C2* + O* → CCO*", "times": "3/2", "rev-vdW-DF2": [-0.97, 1.53, -3.1, -0.3, 1.7], "r²SCAN+rVV10": [-0.92, 1.62, -4.1, -1.1, 1.0], "optB88-vdW": [-0.93, 1.59, -3.7, -0.8, 1.3], "RPBE": [-1.27, 1.52, -3.0, -0.2, 1.8], "bonds_at_the_saddle": "C–O 1.86 Å", "log10_prefactor": 13.2}, {"step": "CCO* → CO* + C*", "times": "3/2", "rev-vdW-DF2": [-0.96, 0.61, 6.7, 7.8, 8.5], "r²SCAN+rVV10": [-1.12, 0.61, 6.7, 7.8, 8.5], "optB88-vdW": [-0.95, 0.65, 6.3, 7.4, 8.2], "RPBE": [-1.0, 0.6, 6.8, 7.8, 8.5], "bonds_at_the_saddle": "C–C 1.79 Å", "log10_prefactor": 13.1}, {"step": "C* + O* → CO*", "times": "3/2", "rev-vdW-DF2": [-0.7, 1.42, -2.4, 0.2, 2.1], "r²SCAN+rVV10": [-0.64, 1.54, -3.7, -0.9, 1.2], "optB88-vdW": [-0.81, 1.34, -1.6, 0.9, 2.7], "RPBE": [-1.04, 1.44, -2.6, 0.1, 2.0], "bonds_at_the_saddle": "C–O 2.00 Å", "log10_prefactor": 12.7}, {"step": "CO* + O* → CO2*", "times": "9/2", "rev-vdW-DF2": [0.86, 0.95, 2.3, 4.0, 5.2], "r²SCAN+rVV10": [0.84, 1.04, 1.4, 3.3, 4.6], "optB88-vdW": [0.95, 1.0, 1.4, 3.2, 4.5], "RPBE": [1.14, 1.14, -0.6, 1.6, 3.1], "bonds_at_the_saddle": "C–O 1.71 Å", "log10_prefactor": 12.4}, {"step": "H* + O* → OH*", "times": "3/2", "values": "as above"}, {"step": "2 OH* → H2O* + O*", "times": "3/4", "values": "as above"}, {"step": "H2O* → H2O(g)", "times": "3/4", "values": "as above"}]}]}, "competing_reactions": {"fastest_steps_of_each_reactant_and_ligand": {"Ir(MeCp)(chd)*": [{"step": "Ir(MeCp)(chd)* → Ir(cyclo[CH2CHCHCHCHCH])(MeCp)* + H*", "values": "as above"}, {"step": "Ir(MeCp)(chd)* + O* → Ir(cyclo[CH2CHCHCHCHCH])(MeCp)* + OH*", "note": "Its top is the highest of several saddles.", "rev-vdW-DF2": [-1.25, 0.64, 7.4, 8.3, 8.9], "r²SCAN+rVV10": [-1.53, 0.57, 8.2, 8.9, 9.4], "optB88-vdW": [-1.11, 0.74, 6.4, 7.4, 8.2], "RPBE": [-0.58, 1.13, 2.3, 4.0, 5.3], "bonds_at_the_saddle": "C–H 1.34 Å, H–O 1.28 Å", "log10_prefactor": 13.9}, {"step": "Ir(MeCp)(chd)* → Ir(chd)* + (MeCp)*", "rev-vdW-DF2": [-1.13, 0.67, 6.4, 7.7, 8.5], "r²SCAN+rVV10": [-1.21, 0.65, 6.6, 7.8, 8.7], "optB88-vdW": [-1.16, 0.59, 7.3, 8.4, 9.2], "RPBE": [-1.43, 0.43, 8.9, 9.7, 10.3], "bonds_at_the_saddle": "Ir–C 3.27 Å", "log10_prefactor": 13.5}, {"step": "Ir(MeCp)(chd)* → Ir(MeCp)(chd)(g)", "rev-vdW-DF2": [4.62, 4.62, -29.2, -20.7, -14.7], "r²SCAN+rVV10": [5.21, 5.21, -35.6, -26.0, -19.2], "optB88-vdW": [4.53, 4.53, -28.2, -19.9, -14.1], "RPBE": [1.92, 1.92, -0.5, 3.0, 5.4], "log10_prefactor": 19.9}], "(MeCp)*": [{"step": "(MeCp)* → cyclo[C(CH2)CHCHCHCH]* + H*", "rev-vdW-DF2": [-0.45, 0.55, 7.6, 8.5, 9.1], "r²SCAN+rVV10": [-0.57, 0.52, 8.0, 8.8, 9.3], "optB88-vdW": [-0.39, 0.62, 6.8, 7.8, 8.5], "RPBE": [-0.3, 0.67, 6.3, 7.4, 8.2], "bonds_at_the_saddle": "C–H 1.31 Å", "log10_prefactor": 13.3}, {"step": "(MeCp)* + O* → cyclo[C(CH2)CHCHCHCH]* + OH*", "rev-vdW-DF2": [-0.47, 0.67, 6.1, 7.1, 7.9], "r²SCAN+rVV10": [-0.59, 0.71, 5.7, 6.8, 7.6], "optB88-vdW": [-0.43, 0.68, 6.0, 7.0, 7.8], "RPBE": [-0.37, 0.72, 5.6, 6.8, 7.5], "bonds_at_the_saddle": "C–H 1.35 Å, H–O 1.20 Å", "log10_prefactor": 13.1}], "chd*": [{"step": "chd* → cyclo[CH2CHCHCHCHCH]* + H*", "rev-vdW-DF2": [-0.93, 0.12, 12.5, 12.6, 12.6], "r²SCAN+rVV10": [-1.1, 0.04, 13.0, 13.1, 13.1], "optB88-vdW": [-0.86, 0.19, 11.8, 12.0, 12.1], "RPBE": [-0.76, 0.24, 11.3, 11.6, 11.8], "bonds_at_the_saddle": "C–H 1.39 Å", "log10_prefactor": 13.7}, {"step": "chd* → chd(g)", "rev-vdW-DF2": [2.98, 2.98, -13.1, -7.6, -3.8], "r²SCAN+rVV10": [3.4, 3.4, -17.4, -11.2, -6.8], "optB88-vdW": [2.84, 2.84, -11.6, -6.3, -2.7], "RPBE": [1.36, 1.36, 4.2, 6.7, 8.4], "log10_prefactor": 18.7}]}, "the_precursor_alone": {"about": "One dose and purge of the precursor on the clean face at 400 °C, in rev-vdW-DF2's simulation.", "gases_given_off_less_taken_up_per_nm2": {"H2(g)": 11, "Ir(MeCp)(chd)(g)": -2.8, "C6H6(g)": 2.7, "cyclo[C(CH2)CHCHCHCH](g)": 0.07}, "left_on_each_nm2": {"CCHCC*": 3.9, "CCCHCHCC*": 0.22}, "one_of_its_routes": "Ir(MeCp)(chd)(g) → Ir(s) + C6H6(g) + 3/2 CCHCC* + 15/4 H2(g)", "steps": [{"step": "Ir(MeCp)(chd)(g) → Ir(MeCp)(chd)*", "values": "as above"}, {"step": "Ir(MeCp)(chd)* → Ir(cyclo[CH2CHCHCHCHCH])(MeCp)* + H*", "values": "as above"}, {"step": "Ir(cyclo[CH2CHCHCHCHCH])(MeCp)* → Ir(MeCp)* + cyclo[CH2CHCHCHCHCH]*", "values": "as above"}, {"step": "Ir(MeCp)* → Ir(cyclo[C(CH2)CHCHCHCH])* + H*", "values": "as above"}, {"step": "Ir(cyclo[C(CH2)CHCHCHCH])* → Ir* + cyclo[C(CH2)CHCHCHCH]*", "values": "as above"}, {"step": "cyclo[CH2CHCHCHCHCH]* → C6H6* + H*", "values": "as above"}, {"step": "cyclo[C(CH2)CHCHCHCH]* → cyclo[C(CH)CHCHCHCH]* + H*", "values": "as above"}, {"step": "C6H6* → C6H6(g)", "values": "as above"}, {"step": "cyclo[C(CH)CHCHCHCH]* → CHCHCHCHCCH*", "values": "as above"}, {"step": "CHCHCHCHCCH* → CHCHCCHCCH* + H*", "values": "as above"}, {"step": "CHCHCCHCCH* → CHCHCCHCC* + H*", "values": "as above"}, {"step": "CHCHCCHCC* → CCHCC* + C2H2*", "values": "as above"}, {"step": "C2H2* → CHC* + H*", "values": "as above"}, {"step": "CHC* → C2* + H*", "times": "1/2", "rev-vdW-DF2": [0.73, 1.34, 0.0, 2.3, 3.9], "r²SCAN+rVV10": [0.7, 1.37, -0.4, 2.0, 3.7], "optB88-vdW": [0.73, 1.35, -0.1, 2.2, 3.9], "RPBE": [0.8, 1.4, -0.7, 1.7, 3.4], "bonds_at_the_saddle": "C–H 1.58 Å", "log10_prefactor": 14.1}, {"step": "CHC* + C2* → CCHCC*", "times": "1/2", "rev-vdW-DF2": [-0.15, 1.32, -1.1, 1.3, 3.0], "r²SCAN+rVV10": [-0.13, 1.36, -1.7, 0.9, 2.7], "optB88-vdW": [-0.12, 1.32, -1.2, 1.3, 3.0], "RPBE": [-0.13, 1.35, -1.6, 1.0, 2.8], "bonds_at_the_saddle": "C–C 2.11 Å", "log10_prefactor": 12.9}, {"step": "2 H* → H2*, with no saddle by assumption", "times": "15/4", "note": "Many starts of H2* fell apart as they relaxed on the learned potential PET-MAD, so the simulation lets it split and rejoin with no saddle, beside any path that has one. DFT didn't test that.", "reaction_energy_eV": {"rev-vdW-DF2": 1.24, "r²SCAN+rVV10": 1.51, "optB88-vdW": 1.13, "RPBE": 1.04}}, {"step": "H2* → H2(g)", "times": "15/4", "rev-vdW-DF2": [0.05, 0.05, 11.7, 11.6, 11.6], "r²SCAN+rVV10": [0.07, 0.07, 11.5, 11.5, 11.4], "optB88-vdW": [0.06, 0.06, 11.5, 11.5, 11.5], "RPBE": [-0.03, 0.0, 12.6, 12.3, 12.2], "log10_prefactor": 12.1}, {"step": "Ir* → Ir(s)", "values": "as above"}]}, "by_thermodynamics": {"about": "Each reactant's most favourable overall reaction by itself or with the film, whatever its rate, among the calculated solids and this network's gases, by rev-vdW-DF2's free energy at 300 °C.", "Ir(MeCp)(chd)": {"reaction": "Ir(MeCp)(chd)(g) → Ir(s) + 33/4 C(s) + 15/4 CH4(g)", "electronic energy, and free energy at 200, 300 and 400 °C with each gas at 1 bar, in eV": {"rev-vdW-DF2": [-5.45, -7.22, -7.55, -7.87], "r²SCAN+rVV10": [-5.63, -7.41, -7.73, -8.05], "optB88-vdW": [-5.64, -7.41, -7.74, -8.06], "RPBE": [-4.45, -6.23, -6.56, -6.87]}, "agreement": "The functionals agree on the sign at 300 °C, where they differ by up to 1.18 eV, or 16% of its mean size."}, "O3": {"reaction": "3/2 Ir(s) + O3(g) → 3/2 IrO2(s)", "electronic energy, and free energy at 200, 300 and 400 °C with each gas at 1 bar, in eV": {"rev-vdW-DF2": [-5.52, -4.38, -4.16, -3.93], "r²SCAN+rVV10": [-6.27, -5.12, -4.9, -4.68], "optB88-vdW": [-5.96, -4.81, -4.59, -4.37], "RPBE": [-4.19, -3.04, -2.82, -2.6]}, "agreement": "The functionals agree on the sign at 300 °C, where they differ by up to 2.08 eV, or 51% of its mean size."}}, "decomposition_in_the_gas": {"method": "Single points in Gaussian bases in our DFT code, on PBE0-D3(BJ) structures, for the single steps that a search with the learned potential OrbMol-v2 found likeliest. Saddles have transition-state theory's rates, and bonds that break without one a ceiling, from rejoining at every collision. The rates are for 10 Pa of the vapour in 100 Pa of N2, and are forward ones alone, so less is lost where the products rejoin. Surfaces, chains and routes of several steps aren't counted, and can be far faster. Against 5 measured rates of silanes' and aluminium alkyls' eliminations at high pressure, the rates were off by a mean factor of 18.1 in ωB97M-V, 19.8 in PBE0-D3(BJ) and 86.0 in r²SCAN-D4. As free-energy barriers, in ωB97M-V, 8 differences between them of over 0.2 eV (0.68 on average) were 29% off, and 100% had the right sign. So ωB97M-V missed our pass mark (tenfold, with differences under 50% off and 85% right in sign). No transition metal's rate was checked, nor the slowing at low pressure. These rates aren't in the simulation.", "Ir(MeCp)(chd)": {"fastest_at_400_°C": "Ir(MeCp)(chd) → IrH(chd) + cyclo[C(CH2)CHCHCHCH]", "doubts": ["A cyclic diene can pass its hydrogens to the metal and on to another ligand, or lose them as H2, in several steps, which the total lacks."], "log10 of a ceiling on the calculated channels' forward rate per second at 200, 300 and 400 °C": {"ωB97M-V": [-22.2, -14.9, -9.7], "PBE0-D3(BJ)": [-22.1, -14.8, -9.7], "r²SCAN-D4": [-19.7, -12.8, -7.9], "ωB97M(2)": [-24.3, -16.7, -11.3], "CCSD(T)": [-21.0, -13.8, -8.8]}}, "O3": {"fastest_at_400_°C": "O3 → O2 + O", "log10 of a ceiling on the calculated channels' forward rate per second at 200, 300 and 400 °C": {"ωB97M-V": [0.5, 1.8, 2.7], "PBE0-D3(BJ)": [0.5, 1.8, 2.7], "r²SCAN-D4": [-1.4, 0.2, 1.4], "ωB97M(2)": [0.3, 1.6, 2.5], "CCSD(T)": [-1.6, 0.1, 1.3]}}}}, "simulated_growth": {"about": "Simulated every 25 °C. Growth is the metal's atoms a nm² in the last cycle, and counts from 0.15. It's unlimited, as in chemical vapour deposition, if it's over 30 or if a dose of the precursor by itself still deposits over a quarter as much after 200 to 1,900 s of it, on the shared steps, which lack any traps or routes that this cycle's add. That deposit may then still be changing, by tenfold or more. What one reactant deposits otherwise is named at about that share, and etching is a net loss of the metal. Such rates assume an endless supply of gas. Self-limited growth needn't be saturated, since the cycle may clear the residues that stop a reactant by itself. A window is where growth is self-limited, the metal's share of the deposit is within 9 at.% of the film's, the precursor doesn't go on depositing with its residues, and no foreign solid is named. One is named only if it's favoured at the end of every dose (in unlimited growth, of the precursor's), among the elements and the incomplete set of compounds, nearly all binary, that were calculated. The face also has to hold over one atom a nm² of each of its foreign elements, even if only in whole ligands, so a solid may be favoured within a window too. Of several, the one that gains most for each of its atoms is named, though another may be more stable. Where the cycles swing, and no solid passes that test in all of them, one that passes it in over half of them is named. All four functionals put every checked deposition from a halide, a carbonyl or RuO4 too far uphill, by about half of its enthalpy's mean size, so a lack of growth, or etching, may be false even where they agree.", "doubt": "Its outcome depends on steps whose tops weren't found. As the precursor lands, a ligand already lets go of much of its hold on the metal, so its binding includes that, and its first barriers aren't those of the whole molecule. Whether a search finds such a form is partly chance, and can make similar precursors' binding differ by over 2 eV. The precursor's carbon has no sink in the model's main runs, so any that stays shuts the face, and limits the growth by assumption. A lack of deposition by the precursor alone, or a window's upper end, is therefore no sign that it's stable. In the other limit, if its carbon can also become graphite with no barrier, which may be too easy, the precursor alone first goes on depositing at 325 °C in rev-vdW-DF2. Only bare C atoms and chains become graphite, so any other fragments can jam the face, and delay that by over 100 K. IrO2 or IrO3 leaves as fast as its vapour pressure in the model allows at 325 to 650 °C in rev-vdW-DF2; 500 to 650 °C in r²SCAN+rVV10; 350 to 650 °C in optB88-vdW. That rate is an upper bound, and the pressure can be several powers of ten off, so any etching, onset or end of growth there is unsure. At 175 °C in rev-vdW-DF2 the cycles don't settle, but swing, and their mean is given. Such swings need the model's uniform layer, and may not be real. Up to 400 °C the film is etched as IrO3 in only some functionals (400 °C in rev-vdW-DF2; 50 to 400 °C in RPBE), so that may be their error. At 50 °C that gas's vapour pressure is about 1e-21 Pa in rev-vdW-DF2, 1e-30 Pa in r²SCAN+rVV10, 1e-22 Pa in optB88-vdW and 1e2 Pa in RPBE. Whether rev-vdW-DF2 has a window rests on which adsorbates are assumed to crowd each other.", "rev-vdW-DF2": {"outcomes": {"50 to 125 °C": "no growth of Ir, with solid IrO2 favoured", "150 °C": "no growth of Ir, with solid C favoured", "175 °C": "self-limited growth", "200 °C": "self-limited growth, with solid IrO2 favoured", "225 to 375 °C": "self-limited growth", "400 to 650 °C": "etching"}, "°C": [100, 150, 200, 250, 300, 350, 400], "Ir in a cycle": [0, 0.026, 0.27, 2.8, 3.2, 2.7, -3.9], "Ir from the precursor alone, with no sink for its carbon": [0, 0, 0.018, 0, 0, 0, 0], "Ir from the precursor alone, if its residues can form solids, and its carbon graphite, with no barrier": [0, 0, 0.028, 0, 0.027, 4.4, 5.9], "where_the_layer_swings_from_cycle_to_cycle_so_that_the_last_ones'_mean_is_given": "175 °C", "C left in broken ligands by its first dose": [4.0, 4.1, 7.0, 14, 17, 17, 17], "at_150_°C_where_the_cycles_give_no_growth": {"left_on_each_nm2": {"O*": 13, "CHCHCCHCC*": 3.0, "CHCHO*": 0.49, "CCO*": 0.2}, "most_limiting_step": "CHCHCCHCC* → CCHCC* + C2H2*, in the dose and purge of O3. Its barrier on the bare face is 1.30 eV. Made ten times faster both ways, it raises the growth a few cycles later from 0.026 to 0.087, the most of 55 tried that pile up no residue. Over the last 20 of 200 more cycles the mean growth is 0.15 with that haste, and 0.023 without."}}, "r²SCAN+rVV10": {"outcomes": {"50 to 150 °C": "no growth of Ir, with solid IrO2 favoured", "175 to 550 °C": "self-limited growth", "575 °C": "no growth of Ir", "600 to 650 °C": "etching"}, "°C": [100, 150, 200, 250, 300, 350, 400], "Ir in a cycle": [0, 0, 2.9, 2.6, 3.3, 3.1, 2.9], "Ir from the precursor alone, with no sink for its carbon": [0, 0, 0.017, 0, 0, 0, 0], "Ir from the precursor alone, if its residues can form solids, and its carbon graphite, with no barrier": [0, 0, 0.021, 0, 0, 4.1, 4.6], "where_the_layer_swings_from_cycle_to_cycle_so_that_the_last_ones'_mean_is_given": "200 °C", "C left in broken ligands by its first dose": [7.3, 5.0, 4.5, 9.2, 17, 17, 17], "at_150_°C_where_the_cycles_give_no_growth": {"left_on_each_nm2": {"O*": 13, "CHCHCCHCC*": 2.6, "CHCHO*": 1.1, "CCO*": 0.22}, "most_limiting_step": "CHCHCCHCC* → CCHCC* + C2H2*, in the dose and purge of O3. Its barrier on the bare face is 1.33 eV. Made ten times faster both ways, it raises the growth a few cycles later from 0.0013 to 0.011, the most of 51 tried that pile up no residue. Over the last 20 of 200 more cycles the mean growth is 0.016 with that haste, and 0.0014 without."}}, "optB88-vdW": {"outcomes": {"50 to 125 °C": "no growth of Ir, with solid IrO2 favoured", "150 °C": "self-limited growth, with solid IrO2 favoured", "175 to 400 °C": "self-limited growth", "425 to 650 °C": "etching"}, "°C": [100, 150, 200, 250, 300, 350, 400], "Ir in a cycle": [0, 0.19, 3.5, 4.3, 6.0, 5.0, 2.7], "Ir from the precursor alone, with no sink for its carbon": [0, 0, 0.018, 0, 0, 0, 0], "Ir from the precursor alone, if its residues can form solids, and its carbon graphite, with no barrier": [0, 0, 0.026, 0.028, 7.0, 6.9, 12], "still_changing_in_the_last_cycle": "100 °C", "earlier_cycles_that_did_grow_where_the_last_doesn't,_if_ten_or_more": {"100 °C": 16, "125 °C": 15}, "C left in broken ligands by its first dose": [0.49, 1.3, 2.1, 15, 17, 17, 17], "at_125_°C_where_the_cycles_give_no_growth": {"left_on_each_nm2": {"O*": 13, "CHCHCCHCC*": 2.6, "CHCHO*": 1.1, "OCHC(C)CHO*": 0.094}, "most_limiting_step": "None was confirmed. Making Ir(MeCp)(chd)* → Ir(chd)* + (MeCp)* ten times faster both ways raises the growth a few cycles later from 0.029 to 0.05, the most of 18 tried that pile up no residue, but that gain fades. Over the last 20 of 200 more cycles the mean growth is 0.038 with that haste, and 0.029 without. No other step was followed so long."}}, "RPBE": {"outcomes": {"50 to 75 °C": "etching, with solid C favoured", "100 to 650 °C": "etching"}, "°C": [100, 150, 200, 250, 300, 350, 400], "Ir in a cycle": [-1500, -16000000, -15000000, -14000000, -12000000, -11000000, -10000000], "Ir from the precursor alone, with no sink for its carbon": [0, 0, 0.014, 0.011, 0, 0, 0], "Ir from the precursor alone, if its residues can form solids, and its carbon graphite, with no barrier": [0, 0, 0.021, 0.091, 2.8, 10, 84], "C left in broken ligands by its first dose": [8.3, 8.3, 8.2, 7.9, 9.0, 9.5, 8.4]}, "rev-vdW-DF2, if every adsorbate crowds every other": {"50 to 100 °C": "no growth of Ir, with solid IrO2 favoured", "125 to 150 °C": "no growth of Ir, with solid C favoured", "175 to 200 °C": "no growth of Ir, with solid IrO2 favoured", "225 to 375 °C": "self-limited growth, with solid C favoured", "400 to 650 °C": "etching"}}, "one_simulated_cycle": {"about": "Cycle 3 of rev-vdW-DF2's simulation at 300 °C, on each nm². Only the largest amounts are given.", "doses": [{"dose": "Ir(MeCp)(chd)", "gases_given_off_less_taken_up": {"H2O(g)": 7.6, "H2(g)": 4.6, "Ir(MeCp)(chd)(g)": -3.2, "C6H6(g)": 3.1, "CO2(g)": 2.7, "CO(g)": 0.38, "cyclo[C(CH2)CHCHCHCH](g)": 0.024}, "left_after_its_purge": {"CCHCC*": 2.9, "CCHCHC*": 0.65, "CHCC*": 0.5, "C*": 0.097, "CCCHCHCC*": 0.086, "CHCCCH*": 0.081}}, {"dose": "O3", "gases_given_off_less_taken_up": {"O2(g)": 24000000, "O3(g)": -16000000, "CO2(g)": 16, "H2O(g)": 2.5, "CHCCCH(g)": 0.081, "CO(g)": 0.073, "IrO3(g)": 0.015}, "left_after_its_purge": {"O*": 13}}]}, "simulated_window_up_to_400_°C": {"rev-vdW-DF2": "175 and 225 to 375 °C", "r²SCAN+rVV10": "175 to 400 °C", "optB88-vdW": "175 to 400 °C", "RPBE": "none", "agreement": "The functionals disagree on whether there is one.", "rev-vdW-DF2, if every adsorbate crowds every other": "none", "rev-vdW-DF2, if the steps whose tops weren't found have no barrier": "150 to 175 and 225 to 375 °C", "what the precursor's own deposition leaves of each window if its carbon can also become graphite with no barrier": {"rev-vdW-DF2": "175 and 225 to 300 °C", "r²SCAN+rVV10": "175 to 300 °C", "optB88-vdW": "175 to 275 °C"}, "caveat": "Within rev-vdW-DF2's window, a long dose of the precursor by itself favours solid C. It might go on decomposing on that solid, which the model can't show, so a real window may end far lower.", "solids_within_a_cycle": "At 300 °C rev-vdW-DF2 favours solid C after Ir(MeCp)(chd), by 0.81 eV an atom; and IrO2 after O3, by 0.43 eV an atom. The model keeps such atoms on top, for another dose to remove, so a real film may be less pure, or that solid.", "self-limited growth, without the window's other conditions": {"rev-vdW-DF2": "175 to 375 °C", "r²SCAN+rVV10": "175 to 400 °C", "optB88-vdW": "150 to 400 °C", "RPBE": "none"}}}